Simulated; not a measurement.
{"formula": "Ba8Au2Ge", "space_group": "Cm", "property": "Bader charges", "method": {"name": "r²SCAN, with Bader's analysis of the density", "program": "our DFT code", "known_error": "In our tests on over 100 crystals, our DFT code's and VASP's mean charges of an element differed by 0.01 e in the median, and by about 0.3 e at most, in perchlorates, where our DFT code's match a calculation with all the electrons."}, "notes": ["Sites are numbered by element in the order of the structure's list, and are given only where an element's atoms differ by 0.05 e or more.", "A Bader charge is not an oxidation state: in a salt it's usually smaller, and in an alloy it also counts how the atoms share the space.", "Our own script averages the atoms' charges, and gives any maximum of the density on a bond between two like atoms of a non-metal or metalloid to those atoms.", "The values leave out spin–orbit coupling.", "The remaining notes are on the crystal's structure and ground state.", "r²SCAN can give a metal moments that are too large, or that the real one lacks, and can choose the wrong order."], "caution": "Some of these results are doubtful; see the notes after them.", "values": {"mean_charges_e": null}, "structure": {"cell": {"a": 9.993, "b": 13.961, "c": 7.957, "beta": 107.3}, "sites": [["Ba", "2a", 0, 0, 0], ["Ba", "2a", 0.2775, 0, 0.5787], ["Ba", "4b", 0.1369, 0.3162, 0.7685], ["Ba", "4b", 0.3444, 0.3635, 0.3862], ["Ba", "4b", 0.433, 0.1407, 0.1432], ["Au", "4b", 0.143, 0.1768, 0.2929], ["Ge", "2a", 0.6654, 0, 0.038]], "relaxed_in": "r²SCAN", "starting_structure": "a calculated one from the Alexandria database"}, "ground_state": {"method": "r²SCAN", "program": "our DFT code", "energy_above_hull_meV_per_atom": 91, "magnetic_order": "ferromagnetic", "kind_of_order_is_decided_in_this_method": false}, "notes_on_the_results": {"notes": ["A run for this analysis departs from the ground state's: a moment differs by 0.92 μB. So one of the two isn't converged, or they are in different states. For that reason its figures, which follow, don't count as the crystal's values.", "Bader charges, in e, as each element's mean: Ba +0.73, Au −1.84 and Ge −2.17.", "Where an element's atoms differ, their charges by site are: Ba1 +0.96, Ba2 +0.82, Ba3 +0.63, Ba4 +0.73 and Ba5 +0.68.", "The atoms' regions have mean volumes, in Å³, of: Ba 46.5, Au 53.1 and Ge 51.8.", "The remaining notes are on the crystal's structure and ground state.", "The magnetic order is undecided, since the lowest states are too close to rank with confidence."]}, "run_times": {"this_property": ["Our DFT code, r²SCAN single point with Bader charges (11 atoms, 200 k-points, spin-polarised): 28 min on 16 vCPUs (Intel Xeon)."]}}